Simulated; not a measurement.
{"formula": "NiRh2", "space_group": "Immm", "property": "band gap", "method": {"name": "HSE06, without phonons or spin–orbit coupling", "program": "dft", "known_error": "In our tests HSE06 closed several narrow gaps, of up to 0.3 eV, and an optical one of 0.75 eV. A zero can also be false where the real crystal has a lower symmetry."}, "notes": ["The remaining notes are on the crystal's structure and ground state.", "r²SCAN can give a metal moments that are too large, or that the real one lacks, and can choose the wrong order."], "structure": {"cell": {"a": 2.654, "b": 3.685, "c": 7.88}, "sites": [["Ni", "2a", 0, 0, 0], ["Rh", "4i", 0, 0, 0.3353]], "relaxed_in": "r²SCAN", "starting_structure": "a calculated one, made by putting other elements into a structure from the Materials Project or the Crystallography Open Database and relaxing it with the learned potential PET-OMat"}, "values": {"band_gap_eV": 0.0}, "ground_state": {"method": "r²SCAN", "program": "dft", "energy_above_hull_meV_per_atom": 41, "band_gap_eV": 0.0, "magnetic_order": "ferromagnetic"}, "notes_on_the_results": {"notes": ["Neither spin has a gap at the Fermi level in HSE06."]}, "run_times": {"this_property": ["HSE06 single point with band energies (3 atoms, 384 k-points, bands at 9 k-points, spin-polarised): 23 s on 16 vCPUs (AMD EPYC).", "HSE06 single point (3 atoms, 384 k-points, spin-polarised): 22 s on 16 vCPUs (AMD EPYC).", "Together these used 12 vCPU-minutes."]}}